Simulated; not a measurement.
{"formula": "Ca2SiO4", "space_group": "I4/mmm", "property": "point defect", "of": {"defect": "Fe on Ca's site"}, "method": {"name": "r²SCAN supercell at one k-point, searched from several starting structures in PBEsol, relaxed in VASP, given its energies by single points in our DFT code, corrected for its size, and set against HSE06's band edges", "program": "VASP 6.6.1 for the supercells' structures, with our DFT code for their energies, our DFT code for the band edges and the permittivity, and pydefect 0.10.1 for the correction", "known_error": "Twenty-nine levels of Ti to Cu, nearly all in tetrahedral semiconductors, were 0.2 eV from measured ones on average, but both in gaps of over 3.5 eV were 0.8 too high; formation energies were 0.5 eV off for Schottky and Frenkel pairs, nearly all in halides, and a like calculation of neutral oxygen vacancies was 0.8 eV off. All those tests but the oxygen vacancies' had VASP's energies for the supercells, and not our DFT code's. The cells weren't relaxed again in our DFT code, which would usually change the energies only slightly. A capture's relaxation and emission peak are more sensitive to that."}, "notes": ["Charges from +2 to −4 were calculated, in a supercell of 63 atoms whose images lie 9.5 Å apart. There, at one mean-value k-point, away from Γ, VASP relaxed 43 defect structures with PBEsol, and then, with r²SCAN, the best at each charge that the defect held. A relaxation stops, often at its first step in the second functional, once it is predicted to gain under 4 meV more in the first or 8 meV in the second, and that gain is counted. One that runs out of steps may have up to 50 meV left. The size correction (after Kumagai and Oba) uses a static permittivity of 11.7 to 16.3 by axis.", "Where Fe has a partly filled d or f shell, its levels are less sure, since r²SCAN misplaces such a shell.", "The remaining notes are on the crystal's structure and ground state.", "The gap in r²SCAN is typically 20 to 30% too narrow, by our tests."], "caution": "Some of these results are doubtful; see the notes after them.", "values": {"host_band_gap_eV": 6.13, "stable_charges": [2, 1, 0, -1, -2], "transition_levels": [{"charges": "+2/+1", "above_valence_band_eV": 0.7, "below_conduction_band_eV": 5.43}, {"charges": "+1/0", "above_valence_band_eV": 2.5, "below_conduction_band_eV": 3.63}, {"charges": "0/-1", "above_valence_band_eV": 4.42, "below_conduction_band_eV": 1.71}, {"charges": "-1/-2", "above_valence_band_eV": 5.69, "below_conduction_band_eV": 0.43}], "formation_energy_with_fermi_level_at_valence_band_top_eV": {"+2": -1.33, "+1": -0.63, "0": 1.87, "-1": 6.29, "-2": 11.98, "-3": 18.66}, "formation_energy_with_fermi_level_in_mid_gap_eV": 1.87, "growth_for_these_energies": {"favours_the_defect": "most", "chemical_potentials_from_elements_at_0_K_eV": {"Fe": 0.0, "Ca": -3.51}, "in_equilibrium_with": ["the phases into which the crystal would decompose, in its place", "elemental Fe", "solid Ca₃SiO₅ from the Materials Project", "solid Ca₈Si₅O₁₈ from the Materials Project", "solid Ca₂Fe₂O₅ from the Materials Project"]}, "unpaired_electrons": {"+2": 4, "+1": 5, "0": 4, "-1": 3, "-2": 2}, "capture_of_a_carrier": {"charge_before": 1, "captures": "electron", "zero_phonon_line_eV": 3.63, "relaxation_energy_eV": 1.2, "mean_phonon_energy_meV": 63, "huang_rhys_factor": null, "classical_barrier_to_nonradiative_capture_eV": null, "emission_peak_if_radiative_eV": 2.43, "emission_width_at_300_K_eV": 0.71}}, "structure": {"cell": {"a": 3.567, "c": 11.637}, "sites": [["Ca", "4e", 0, 0, 0.3538], ["Si", "2a", 0, 0, 0], ["O", "4c", 0, 0.5, 0], ["O", "4e", 0, 0, 0.1553]], "relaxed_in": "r²SCAN", "starting_structure": "a calculated one from the Materials Project"}, "ground_state": {"method": "r²SCAN", "program": "our DFT code", "energy_above_hull_meV_per_atom": 153, "magnetic_order": "none"}, "notes_on_the_results": {"notes": ["Aligned by the mean electrostatic potential, HSE06's valence-band top lies 0.80 eV below r²SCAN's, and its conduction-band bottom 0.41 eV above r²SCAN's, whose gap is 4.92 eV with the supercell's settings. Unless it is said below, a deep level stays put while those edges move, so its depth changes by that edge's shift.", "The formation energies and levels are from single points in our DFT code with r²SCAN, at the same k-point, on the structures that VASP relaxed: the perfect cell's and the defect's at charges of +2, +1, 0, −1, −2, −3 and −4. The elements' energies are our DFT code's too, as the chemical potentials are. The structures, the spins, the orbitals that decide which states count and the relaxation that follows a capture are VASP's. So are r²SCAN's own gap and band edges above.", "At a charge of 0, with four unpaired electrons and 92% of the atoms' spin on one Fe, it has 4 O at 1.96 to 2.20 Å, where Ca had 9 O at 2.31 to 2.52 Å (of which 5 O are now 2.67 to 3.01 Å away), and lies 0.5 Å off the site. At a charge of −1, with three unpaired electrons and 95% of the atoms' spin on one Fe, it has 4 O at 2.07 to 2.23 Å, where Ca had 9 O at 2.31 to 2.52 Å (of which 5 O are now 2.83 to 3.18 Å away), and lies 0.7 Å off the site. At a charge of +1, with five unpaired electrons and 83% of the atoms' spin on one Fe, it has 6 O at 1.84 to 2.26 Å, where Ca had 9 O at 2.31 to 2.52 Å (of which 3 O are now 2.82 to 2.96 Å away), and lies 0.4 Å off the site. At a charge of +2, with four unpaired electrons and 84% of the atoms' spin on one Fe, it has 6 O at 1.73 to 2.41 Å, where Ca had 9 O at 2.31 to 2.52 Å (of which 3 O are now 3.04 to 3.18 Å away), and lies 0.7 Å off the site, and one O atom has moved 0.7 Å towards the defect's site. At a charge of −2, with two unpaired electrons and 90% of the atoms' spin on one Fe, it has 2 O at 1.85 to 2.02 Å, where Ca had 9 O at 2.31 to 2.52 Å (of which 7 O are now 2.79 to 3.45 Å away), and lies 1.1 Å off the site.", "These energies put the crystal 129 meV per atom above its competing phases of other formulas, so it is taken as level with them, which narrows the chemical potentials' range or fixes them.", "At a charge of +1 the defect can capture an electron from the conduction-band bottom, which frees 3.63 eV. The atoms then move, by 3.6 amu^½ Å in mass-weighted distance, and give 1.20 eV to phonons, so the emission peaks at 2.43 eV. Of that relaxation, 0.48 eV is the correction for the cell's size, mostly for the ions' polarisation beyond it. The motion and its forces are only those within the cell. By the forces that set off that motion, the phonons' mean energy is 63 meV. That makes the band 0.65 eV wide at half its height in the cold, and 0.71 eV at 300 K. The classical barrier to capture and the Huang–Rhys factor are too sensitive to the small forces that were left on the initial structure to be given. Any error in HSE06's gap passes into these energies. Stiff modes rule the phonons' mean energy, so a Huang–Rhys factor made from it would be a lower bound. This isn't the light of a transition within Fe's own d or f shells, which wasn't calculated. In our tests in GaN, this method's emission peaks were 0.15 to 0.9 eV too low.", "With the Fermi level at the valence-band top, the formation energy is 26.40 eV at a charge of −4. By these runs that charge is never stable, and in a larger cell the defect may not keep it.", "O₂ is taken as no richer than at 1000 K and 1 bar, and all else is at 0 K. With the Fermi level less than 0.67 eV above the valence-band top, or less than 0.14 eV below the conduction-band bottom, its energy is below zero, so it would form until it had pushed the Fermi level back. No growth is in equilibrium with so unstable a crystal. Its own atoms' chemical potentials are on average 0.13 eV higher than those that are used, and one element's may be many times that, which would shift the formation energies, but not the levels.", "The size correction reaches 1.6 eV, so the energy at a charge of −3 is less sure. The level (+2/+1) lies inside r²SCAN's own valence band, and would leave the gap if it moved with that edge to HSE06's. An electron that might trap itself beside it wasn't sought. Only the nearest neighbours are listed, so longer bonds may be left out. HSE06 often makes so wide a gap too narrow, by a few tenths of an eV or, in the widest, by over 2 eV, so levels may lie further from one edge or both than is given, and one just inside the true gap may be missed. The edges' error also passes into the formation energies of charged states, and of those with a shallow or localised carrier.", "The remaining notes are on the crystal's structure and ground state.", "The crystal lies 153 meV per atom above another structure of this formula, a measured one (COD 9014595) in space group Pnma."]}, "run_times": {"this_property": ["Our DFT code, r²SCAN single point (7 atoms, 147 k-points): 5 s on 4 vCPUs (AMD EPYC).", "Our DFT code, HSE06 single point with band energies (7 atoms, 64 k-points, bands at 2 k-points): 86 s on 16 vCPUs (AMD EPYC).", "Our DFT code, r²SCAN single point with band energies (7 atoms, 243 k-points, bands at 4 k-points): 5 s on 4 vCPUs (AMD EPYC).", "Our DFT code, r²SCAN DFPT Γ-point phonons, permittivity and Born charges with their ground state (7 atoms, 147 k-points, further k-points of its own for the field's response): 17 s on 4 vCPUs (AMD EPYC).", "pydefect, finite-size charge corrections, 45 runs: 1 to 3 s each on 4 vCPUs, summing to 93 s.", "Our DFT code, r²SCAN single point, 8 runs (63 atoms, 1 k-point): from 13 s (charged cell) to 40 s (spin-polarised, charged cell) on 4 vCPUs (Intel Xeon), summing to 3.5 min.", "Its runs, timed or not, include those on the perfect crystal, and any on an element, but not those behind its hull of competing phases."]}}